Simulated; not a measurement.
{"series": "Single H atoms in oxygen vacancies in amorphous Ga–Sn–Zn oxide (Ga:Sn:Zn = 1:2:4)", "what_changes": "the site, named by the metals about the O that was taken out", "about": "These values are gathered from the members' own records, and the series may have further members that aren't given here. A pair of members is compared in the methods that have both. The methods disagree on it if two put it in opposite orders, each by more than any stated margin, and it's otherwise too close to tell if one is within that margin. Signs are counted likewise. A percentage is null where the mean size is within the margin. Agreement between methods doesn't show that they're right.", "quantities": [{"quantity": "the level (+1/−1) from the conduction edge, in eV", "methods_and_checks": ["Plane-wave PAW DFT, in periodic amorphous cells of 52 to 72 metal atoms that a learned potential quenched and r²SCAN relaxed. r²SCAN found the structures, and the hybrids are single points there. DD-PBE0 has 1/ε∞ of exact exchange, and HISS is a double range-separated hybrid. \"HSE06, relaxed\" is no single point, but has each structure converged again in HSE06. At each charge DFT relaxed starting structures about the site, and for a full shell that stayed there a learned potential proposed more. The lowest form at the site was taken, which needn't be the lowest in the cell. Where hops were searched, it then settled, step by step, into any lower minimum that it reaches with its electrons kept, either over less than 0.2 eV or, if that minimum is no hop away, by a way no higher than its lowest hop. Values are for the settled form unless they say otherwise. Only forms with the H on metal were searched, and a hydroxyl beside trapped electrons may lie lower, as one did by 1.1 eV in r²SCAN in a cell of amorphous SnO₂. Further electrons count as the defect's if a metal within 4.2 Å of the H has a good share of them, so their trap may be a new bond beside it. Some starts at −1 moved metals, an O or the H by 1 to 3 Å to make room for one, and how fast such a form arises is unknown. The learned potential followed up only the first round of those starts, and only where that gave a new or lower form. A formation energy has the Fermi level at the conduction edge, counts O from ½O₂ and H from ½H₂ at rest, and has Kumagai and Oba's correction for a charge's images. A level (q/q′) is the Fermi level at which those charges tie. Levels are counted from the same method's conduction edge in the perfect cell, with its atoms at rest, so a negative one is in the gap and a positive one in the band. A site that has no such form, as one that traps nothing, has no value. A random sample of defects was repeated, across some tens of amorphous oxides of In or Sn with various other cations. From each method's conduction edge, 136 levels lay on average 0.53 eV higher in r²SCAN than in the RPA with G₀W₀'s edge, and 0.38 higher in HSE06 (20 and 14% of G₀W₀'s gap). DD-PBE0's and HISS's differed from the RPA's by 2 and 4% of it (root mean squares), though their gaps are 19 and 23% wider. None of those was a one-electron level, or that of a hydroxyl's own search. Shallow forms may ionise in a larger cell. Nothing that this method gives for defects in this film has been checked against measurements. Against six measured amorphous oxides with Sn or Mg, HSE06's gaps were on average 31% too narrow, and HISS's and DD-PBE0's 12 and 15% off (root mean squares). What follows is of the same method in oxides of In, Ga and Zn alone. We found no measured thermodynamic level or formation energy of this defect in an amorphous film, so those and their trends with composition are unchecked. In crystalline ZnO, r²SCAN makes H on an O site a shallow donor, as is observed. Five of hydrogen's harmonic wavenumbers in crystalline ZnO and In₂O₃ were 5.3% from measured ones in r²SCAN (root mean square, with the stretches' anharmonicity taken out), which just misses our bar of 5%. This defect's two were 8% low and 5% high. HSE06's gap of amorphous InGaZnO₄ is 21% under measured ones, and DD-PBE0's and HISS's are 8 to 9% over."], "members": [{"member": "cell 1, site 114 (GaSnZn2)", "r²SCAN": 0.58, "HSE06": 0.31, "DD-PBE0": -0.1, "HISS": -0.12, "HSE06, relaxed": 0.27}, {"member": "cell 2, site 145 (SnZn3)", "r²SCAN": 0.39, "HSE06": 0.12, "DD-PBE0": -0.29, "HISS": -0.26, "HSE06, relaxed": 0.07}, {"member": "cell 3, site 83 (Sn2Zn2)", "r²SCAN": 0.69, "HSE06": 0.55, "DD-PBE0": 0.17, "HISS": 0.31}, {"member": "cell 4, site 130 (Ga2Sn)", "r²SCAN": 0.48, "HSE06": 0.24, "DD-PBE0": -0.17, "HISS": -0.18, "HSE06, relaxed": 0.19}, {"member": "cell 5, site 118 (GaSnZn)", "r²SCAN": 0.36, "HSE06": 0.13, "DD-PBE0": -0.26, "HISS": -0.16, "HSE06, relaxed": 0.08}, {"member": "cell 6, site 151 (GaSnZn)", "note": "Its trapped form is shallow in r²SCAN.", "r²SCAN": 0.79, "HSE06": 0.68, "DD-PBE0": 0.31, "HISS": 0.48, "HSE06, relaxed": 0.63}]}, {"quantity": "the level (+1/−1) from the conduction edge once each charge has made the most downhill of its lowest few hops, if any, in eV"}, {"quantity": "the formation energy at charge +1, in eV"}, {"quantity": "the formation energy at charge −1, in eV"}, {"quantity": "the energy of filling the same site's vacancy from H₂, from charge 0 to +1, for each H and with electrons at the conduction edge, in eV"}, {"quantity": "the energy of filling the same site's vacancy from H₂, from charge +2 to +1, for each H and with electrons at the conduction edge, in eV"}, {"quantity": "the barrier of the lowest hop found at charge +1 (from H on metal to a hydroxyl), in eV"}, {"quantity": "the barrier of the lowest hop found at charge +1 (H moves among the metals), in eV"}]}